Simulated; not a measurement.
{"formula": "SiC", "space_group": "F-43m", "property": "a dopant's or impurity's charge states, levels and formation energy", "of": {"defect": "Ti on Si's site"}, "series": ["Guests on Si's site in SiC (F-43m)", "Ti on Si's site in different crystals"], "results": {"r²SCAN": {"method": {"name": "r²SCAN supercell at one k-point, searched from several starting structures in PBEsol, corrected for its size, and set against HSE06's band edges, with the energies of the states that are stable or nearly so from a larger supercell of 144 atoms", "program": "VASP 6.6.1 for the supercells and the alignment of the band edges, and our DFT code for the host's permittivities, gap in HSE06 and competing phases, with our own scripts for the search, the relaxations and the size correction", "known_error": "As it's run here, against 45 measured levels of 3d metals on a site (19 in Si or Ge), this method was 0.21 eV off on average, or 17% of the gap (101% at worst), and mostly too high, where guessing mid-gap is 24% off. Any that it didn't find in the gap (8) count as at its edge. That missed our pass mark, since it often mistook the change from one guest to another. As it's run here, 30 levels of 3d metals were 0.19 eV from measured ones on average, or 22% of their mean depth, and mostly too high. Any that it didn't find in the gap (1) count as at its edge. The tests of the method as it's run here weren't blind: the calculation, and our rules for which values count, were refined after results on those cases had been seen, though nothing was fitted to them. With earlier builds and no larger supercell, a blind test passed our mark on 28 levels of Ti to Cu, nearly all in tetrahedral semiconductors, whose depths were 0.18 eV from measured ones on average (21% of the mean depth), though both in gaps of over 3.5 eV were 0.8 eV too high. Formation energies were checked only for 8 interstitial 3d metals in Si, and were 0.43 eV (16%) from measured ones on average, and mostly too low.", "formation_energies": "They are VASP's, all lowered by 0.06 eV, which is our DFT code's difference from it on single points at a charge of 0, each with its own elements. That is because VASP's PAW files here are lighter."}, "values": {"host_band_gap_in_HSE06_eV": 2.23, "stable_charges": [0], "transition_levels": [], "formation_energy_with_fermi_level_at_valence_band_top_eV": {"0": 2.4, "-1": 5.37}, "formation_energy_with_fermi_level_in_mid_gap_eV": 2.4, "growth_for_these_energies": {"favours_the_defect": "most", "chemical_potentials_from_elements_at_0_K_eV": {"Ti": -1.97, "Si": -0.59}, "in_equilibrium_with": ["solid TiC from the Materials Project"]}}, "bader_charges": {"method": "Bader's partition of r²SCAN's density in our DFT code, on VASP's structures and spins, in units of e. They are usually much smaller than formal charges.", "by_the_cell's_charge": {"0": {"guest": 1.82, "atom_that_it_replaces": 2.89, "nearest_neighbours": [{"element": "C", "count": 4, "mean_charge": -2.64, "in_the_perfect_crystal": -2.89}]}}}, "second_code": {"method": "Our DFT code repeated the stable states in r²SCAN as single points on VASP's structures and spins, with its own PAW files and its own energies of the elements. It then searched each for a lower electronic state, with the spin free and the atoms held. The structures, the band edges, any change in a larger supercell and any hydrogen-like estimate are taken from the first calculation, so those aren't checked.", "formation_energy_from_the_elements_in_mid_gap": {"VASP_eV": 1.08, "dft_eV": 1.02, "difference_as_percent": -5.4}, "search_by_charge": {"0": "It found no state more than 0.05 eV lower."}}}, "HSE06": {"method": {"name": "HSE06 supercell at one k-point, with the atoms relaxed from where r²SCAN left them after a search in PBEsol, and corrected for its size, with r²SCAN's changes of energy in a larger supercell of 144 atoms", "program": "Our DFT code, after the semilocal runs in VASP 6.6.1, with our own scripts for the search, the relaxations and the size correction", "known_error": "As it's run here, against 45 measured levels of 3d metals on a site (19 in Si or Ge), this method was 0.18 eV off on average, or 16% of the gap (101% at worst), where guessing mid-gap is 24% off. Any that it didn't find in the gap (7) count as at its edge. That missed our pass mark, since it often mistook the change from one guest to another. As it's run here, 30 levels of 3d metals were 0.18 eV from measured ones on average, or 21% of their mean depth. Any that it didn't find in the gap (5) count as at its edge. The tests of the method as it's run here weren't blind: the calculation, and our rules for which values count, were refined after results on those cases had been seen, though nothing was fitted to them."}, "values": {"host_band_gap_eV": 2.23, "stable_charges": [0], "transition_levels": []}}, "DD-RSH-CAM": {"method": {"name": "DD-RSH-CAM supercell at one k-point, with the atoms relaxed from where r²SCAN left them after a search in PBEsol, and corrected for its size, with r²SCAN's changes of energy in a larger supercell of 144 atoms", "program": "Our DFT code, after the semilocal runs in VASP 6.6.1, with our own scripts for the search, the relaxations and the size correction", "known_error": "As it's run here, against 42 measured levels of 3d metals on a site (19 in Si or Ge), this method was 0.23 eV off on average, or 19% of the gap (89% at worst), where guessing mid-gap is 24% off. Any that it didn't find in the gap (7) count as at its edge. That missed our pass mark, since it often mistook the change from one guest to another. It gave no value for 3 more. As it's run here, 27 levels of 3d metals were 0.44 eV from measured ones on average, or 51% of their mean depth. We count that as a miss. Any that it didn't find in the gap (7) count as at its edge. It gave no value for 3 more, which may be the harder ones. The tests of the method as it's run here weren't blind: the calculation, and our rules for which values count, were refined after results on those cases had been seen, though nothing was fitted to them."}, "values": {"host_band_gap_eV": 2.44, "stable_charges": [0], "transition_levels": []}}}, "agreement": "The functionals r²SCAN, HSE06 and DD-RSH-CAM agree that this defect stays neutral, with no donor or acceptor level. These results aren't independent: the hybrids start from r²SCAN's structures and spins, or from each other's, and try no other charge, and r²SCAN takes HSE06's band edges.", "formation_energy_from_the_elements_in_mid_gap": {"about": "The guest comes from its element at 0 K, and any atom that it replaces returns to its own, so no compound limits their chemical potentials. The Fermi level is in the middle of HSE06's gap, and each method has its own lowest charge there. The elements have r²SCAN's structures and magnetic orders in each method, but for weak moments and moves worth under 0.05 eV, and any change that r²SCAN found in a larger supercell is added in each. Unless it's noted otherwise, the r²SCAN and rev-vdW-DF2 values are VASP's, shifted by our DFT code's difference from it on single points in r²SCAN. The HSE06 value comes from the same code and supercells as its levels, with no dispersion forces. The rev-vdW-DF2 value comes from single points in VASP on r²SCAN's structures and spins, at each charge within 0.5 eV of the lowest in r²SCAN. HSE06's and rev-vdW-DF2's formation energies haven't been checked against measurements. HSE06's value rests on elemental Ti, and a hybrid is poorly suited to a metal with partly filled d bands.", "r²SCAN": {"program": "VASP, shifted towards our DFT code", "charge": 0, "energy_eV": 1.02}, "HSE06": {"program": "our DFT code", "charge": 0, "energy_eV": 1.04, "by_charge_with_fermi_level_at_valence_band_top_eV": {"0": 1.04}}, "rev-vdW-DF2": {"program": "VASP, shifted towards our DFT code", "charge": 0, "energy_eV": 1.22}, "agreement": {"on_the_sign": "they agree", "spread_eV": 0.2, "spread_as_percent_of_the_mean_size": 18}}, "explaining_quantities": {"about": "These are for the first supercell, and the charges that came out stable, except those whose energy is only an estimate. Each functional relaxes from the last one's structure, and stops once it's predicted to gain under 8 meV more (16 in r²SCAN, after its first step), so distances may be a few hundredths of an Å off its own minimum, or still the last one's. One k-point can split bonds that should be equal, by as much as 6% for a soft centre in a narrow gap, and so a splitting of that size doesn't show a real distortion. A guest's move off its site may be false too. Orbitals are Kohn–Sham ones at the supercell's one k-point, which misses the band edges, and count from that functional's own valence-band top with no correction for the cell's charge, so they aren't transition levels. The nearest atoms needn't all be bonded.", "host_band_edges_on_r²SCAN's_structure_with_the_mean_potentials_aligned": {"r²SCAN": {"valence_band_top_eV": 0.0, "conduction_band_bottom_eV": 1.72}, "HSE06": {"valence_band_top_eV": -0.49, "conduction_band_bottom_eV": 1.74}}, "host_static_permittivity_in_r²SCAN_principal_values": [9.9, 9.9, 9.9], "r²SCAN": {"moments_and_shares": "within VASP's atomic spheres", "nearest_atoms_of_the_replaced_atom_Å": {"C": [1.89, 1.89, 1.89, 1.89]}, "by_charge": {"0": {"no_atom_moved_in_this_functional": true, "nearest_atoms_Å": {"C": [2.0, 2.0, 2.0, 2.0]}, "guest_off_its_site_Å": 0.01, "largest_move_of_a_host_atom_Å": 0.11, "the_cell's_moment_μB": 0, "highest_filled_orbital": {"eV": -0.18, "percent_on_the_guest": 4}, "lowest_empty_orbital": {"eV": 2.35, "percent_on_the_guest": 23}}}}, "HSE06": {"moments_and_shares": "Hirshfeld's and Voronoi's, in our DFT code", "nearest_atoms_of_the_replaced_atom_Å": {"C": [1.89, 1.89, 1.89, 1.89]}, "by_charge": {"0": {"no_atom_moved_in_this_functional": true, "nearest_atoms_Å": {"C": [2.0, 2.0, 2.0, 2.0]}, "guest_off_its_site_Å": 0.01, "largest_move_of_a_host_atom_Å": 0.11, "the_cell's_moment_μB": 0, "highest_filled_orbital": {"eV": -0.2, "percent_on_the_guest": 2}, "lowest_empty_orbital": {"eV": 2.88, "percent_on_the_guest": 7}}}}, "DD-RSH-CAM": {"moments_and_shares": "Hirshfeld's and Voronoi's, in our DFT code", "nearest_atoms_of_the_replaced_atom_Å": {"C": [1.89, 1.89, 1.89, 1.89]}, "by_charge": {"0": {"nearest_atoms_Å": {"C": [1.99, 1.99, 1.99, 1.99]}, "guest_off_its_site_Å": 0.0, "largest_move_of_a_host_atom_Å": 0.11, "the_cell's_moment_μB": 0, "highest_filled_orbital": {"eV": -0.21, "percent_on_the_guest": 2}, "lowest_empty_orbital": {"eV": 3.13, "percent_on_the_guest": 6}}}}}, "structure": {"host": {"relaxed_in": "r²SCAN", "relaxed_by": "our DFT code", "cell": {"a": 4.357}, "sites": [["Si", "4a", 0, 0, 0], ["C", "4c", 0.25, 0.25, 0.25]], "starting_structure": "a measured one from the Crystallography Open Database"}, "defect_in_r²SCAN": {"supercell_vectors_Å": [[0.0, -4.357, 8.713], [8.713, 0.0, 4.357], [-4.357, 8.713, 0.0]], "the_16_nearest_atoms_from_the_guest_by_charge_Å": {"0": [["C", -1.15, -1.16, 1.15], ["C", 1.15, -1.16, -1.15], ["C", -1.15, 1.15, -1.15], ["C", 1.16, 1.15, 1.15], ["Si", 0.0, 2.19, 2.19], ["Si", -2.19, 0.0, 2.19], ["Si", 2.19, -0.01, -2.19], ["Si", 2.2, 2.19, 0.0], ["Si", -2.19, 2.19, 0.0], ["Si", 0.0, 2.19, -2.2], ["Si", -2.19, -0.01, -2.19], ["Si", -2.19, -2.2, 0.0], ["Si", 0.0, -2.2, -2.19], ["Si", 2.2, -0.01, 2.19], ["Si", 2.19, -2.2, 0.0], ["Si", 0.0, -2.2, 2.2]]}}}, "notes": {"on all the methods": ["Charges from +2 to −2 were calculated, in a supercell of 72 atoms whose images lie 9.7 Å apart. There, at one mean-value k-point, away from Γ, VASP relaxed 19 defect structures with PBEsol, and then, with r²SCAN, the best at each charge that the defect held. A relaxation stops, often at its first step in the second functional, once it is predicted to gain under 4 meV more in the first or 8 meV in the second (16 after its first step), and that gain is counted. One that runs out of steps may have up to 50 meV left. The size correction (after Kumagai and Oba) uses a static permittivity of 9.9. Of the structures in PBEsol, 4 began from random distortions, at a charge of 0. Where PBEsol left other forms near the best there, the lowest few were relaxed in r²SCAN too. That stage found no clearly lower state that is counted.", "An electron that might trap itself beside it wasn't sought.", "Only the nearest neighbours are listed, so longer bonds may be left out.", "Every value leaves out spin–orbit coupling, which in r²SCAN hardly changes the host's gap.", "The host was relaxed with its symmetry kept. On a coarser k-mesh that both codes took, VASP's gap with the supercell's PAW files differs from our DFT code's in HSE06 by +0.004 eV (+0.2%), and in DD-RSH-CAM by +0.025 eV (+1.0%).", "DD-RSH-CAM's share of exact exchange comes from the electronic permittivity in r²SCAN, and wasn't made self-consistent. Fitted to the screening in the random-phase approximation on r²SCAN's bands, its inverse range is 1.45 Å⁻¹.", "The search can still miss a lower structure. In 91 settled defects of a random sample, twelve further random starting structures at each charge that they held lowered the least energy at some Fermi level by over 0.1 eV in 11, in r²SCAN's first supercell. The median of those falls was 0.4 eV (17% of the gap), and the largest 1.9 eV. Counting unstable charges too, 27 of 424 states fell by over 0.1 eV. This record's values include no such further random structures.", "To scale any error here, 0.1 eV is 4.5% of this crystal's gap in HSE06. The tests and other runs of ours that the methods' notes cite mostly used earlier builds of the programs."], "on r²SCAN": ["Aligned by the mean electrostatic potential, HSE06's valence-band top lies 0.49 eV below r²SCAN's, and its conduction-band bottom 0.01 eV above r²SCAN's, whose gap is 1.72 eV with the supercell's settings. Unless it is said below, a deep level stays put while those edges move, so its depth changes by that edge's shift.", "With r²SCAN, VASP also relaxed the states that are stable or nearly so in a larger supercell, of 144 atoms whose images lie 12.7 Å apart, and corrected them likewise. That changed their energies by +0.01 eV at 0. The results include those changes, while the structures are the first cell's. Any other charge takes the change of the nearest one that was repeated. Counting from the valence-band top, the first cell alone gave no level in the gap.", "The defect is neutral at every Fermi level, with no level in the gap.", "At a charge of 0, it has 4 C at 2.00 Å, where Si had 4 C at 1.89 Å.", "Where Ti has a partly filled d or f shell, its levels are less sure, since r²SCAN misplaces such a shell.", "With the Fermi level at the valence-band top, the formation energy is 8.70 eV at a charge of −2. By these runs that charge is never stable, and in a larger cell the defect may not keep it.", "At a charge of −1, where it isn't stable, the last carriers may be the band's own, which only so small a cell holds near the defect.", "The chemical potentials rest on energies at 0 K in r²SCAN, by our DFT code, of the elements, the host and any competing phases, each relaxed within its symmetry and searched for lower magnetic states in small cells. Those phases were picked from lists of known and predicted crystals by earlier calculations and learned potentials' estimates, so one may have been missed. Unmeasured cells that seem to be only the host with a little of the guest weren't counted.", "The formation energy depends only on the difference between the two chemical potentials, and other pairs may give the same."], "on HSE06": ["Our DFT code then relaxed the perfect cell and three of the defect's structures in HSE06, on the same lattice. The perfect cell's atoms hardly moved. The valence-band top is the perfect cell's highest level, moved by HSE06's step from its k-point to the true top, and the gap of 2.2 eV is HSE06's by our DFT code.", "At each structure's end our DFT code searched for a lower electronic state, with the net spin free. The atoms were held in that search, so it can miss a state that is lower only once they have moved. For the states that count it found none more than 0.03 eV lower.", "With r²SCAN, VASP also relaxed the states that are stable or nearly so in a larger supercell, of 144 atoms whose images lie 12.7 Å apart, and corrected them likewise. That changed their energies by +0.01 eV at 0. HSE06 wasn't run in that cell, and its energies at those charges are given the same changes. Any other charge takes the change of the nearest one that was repeated.", "The defect is neutral at every Fermi level, with no level found in the gap. No positive state was found to be stable in the gap. No negative state was found to be stable in the gap.", "Counting from the valence-band top, the study from r²SCAN's energies, in the same gap, has no level in the gap.", "At a charge of 0, it has 4 C at 2.00 Å, where Si had 4 C at 1.89 Å.", "The defect's own relaxation in HSE06 gained 0.00 eV at 0, 0.00 eV at −1 and 0.01 eV at −2.", "Where Ti has a partly filled d or f shell, its levels are less sure, since its starting structures and spins come from semilocal functionals, and a hybrid too can misplace such a shell."], "on DD-RSH-CAM": ["Our DFT code then relaxed the perfect cell and three of the defect's structures in DD-RSH-CAM, on the same lattice. The perfect cell's atoms hardly moved. The valence-band top is the perfect cell's highest level, moved by DD-RSH-CAM's step from its k-point to the true top, and the gap of 2.4 eV is DD-RSH-CAM's by our DFT code. DD-RSH-CAM's share of exact exchange falls from 100% at short range to 15% at long range, which is the inverse of the crystal's electronic permittivity, and is half way between at 0.3 Å.", "At each structure's end our DFT code searched for a lower electronic state, with the net spin free. The atoms were held in that search, so it can miss a state that is lower only once they have moved. For the states that count it found none more than 0.03 eV lower.", "With r²SCAN, VASP also relaxed the states that are stable or nearly so in a larger supercell, of 144 atoms whose images lie 12.7 Å apart, and corrected them likewise. That changed their energies by +0.01 eV at 0. DD-RSH-CAM wasn't run in that cell, and its energies at those charges are given the same changes. Any other charge takes the change of the nearest one that was repeated.", "The defect is neutral at every Fermi level, with no level found in the gap. No positive state was found to be stable in the gap. No negative state was found to be stable in the gap.", "Counting from the valence-band top, the study from r²SCAN's energies, in HSE06's gap of 2.2 eV, has no level in the gap.", "At a charge of 0, it has 4 C at 1.99 Å, where Si had 4 C at 1.89 Å.", "The defect's own relaxation in DD-RSH-CAM gained 0.00 eV at 0, 0.00 eV at −1 and 0.01 eV at −2.", "Where Ti has a partly filled d or f shell, its levels are less sure, since its starting structures and spins come from semilocal functionals, and a hybrid too can misplace such a shell."]}, "run_times": ["HSE06 single point, with a search for lower states, in our DFT code (72 atoms): 85 s on 8 vCPUs (AMD EPYC).", "HSE06 relaxation, with a search for lower states, in our DFT code (72 atoms): 34 s on 8 vCPUs (AMD EPYC).", "HSE06 band edges of the host in our DFT code (2 atoms): 5 s on 16 vCPUs (AMD EPYC).", "HSE06 relaxation, with a search for lower states, in our DFT code, 3 runs (72 atoms): 16 to 20 s each on one H200.", "DD-RSH-CAM single point, with a search for lower states, in our DFT code (72 atoms): 107 s on 8 vCPUs (AMD EPYC).", "DD-RSH-CAM relaxation, with a search for lower states, in our DFT code (72 atoms): 48 s on 8 vCPUs (AMD EPYC).", "DD-RSH-CAM band edges of the host in our DFT code (2 atoms): 7 s on 16 vCPUs (AMD EPYC).", "DD-RSH-CAM relaxation, with a search for lower states, in our DFT code, 3 runs (72 atoms): 22 to 30 s each on one H200.", "HSE06 single point of a reference in our DFT code, 2 runs (2 atoms): 7 to 27 s each on 8 vCPUs (AMD EPYC).", "r²SCAN single point, with a search for lower states, in our DFT code, 2 runs (72 atoms): 25 to 36 s each on 8 vCPUs (AMD EPYC).", "r²SCAN single point of a reference in our DFT code, 2 runs (2 atoms): 2 to 8 s each on 8 vCPUs (AMD EPYC)."]}